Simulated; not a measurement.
{"formula": "K3CdCl5", "space_group": "I4/mcm", "property": "refractive index and optical absorption", "method": {"name": "r²SCAN+rVV10 by independent particles, moved to HSE06's gap, without excitons, local fields, phonons or spin–orbit coupling", "program": "dft", "known_error": "In our tests on 54 crystals with direct gaps over 1.2 eV, it missed the refractive index measured below the gap by 3% on average, while Abbe numbers were about a quarter too high, and absorption near the edge was often only half the measured."}, "notes": ["The onsets rest on HSE06's gap, which is too narrow in such halides, and leave out excitons, which lower a real edge and so take back part of that error. In our tests on five, that gap lay from 1.5 eV under the measured edge of absorption to 0.3 above it.", "The remaining notes are on the crystal's structure and ground state.", "The gap of a halide in r²SCAN+rVV10 is typically 25 to 35% too narrow, by our tests."], "structure": {"cell": {"a": 8.22, "c": 14.843}, "sites": [["K", "4a", 0, 0, 0.25], ["K", "8h", 0.1545, 0.6545, 0], ["Cd", "4b", 0, 0.5, 0.25], ["Cl", "4c", 0, 0, 0], ["Cl", "16l", 0.1628, 0.6628, 0.3545]], "relaxed_in": "r²SCAN+rVV10", "starting_structure": "a calculated one from the Alexandria database"}, "values": {"refractive_index_at_long_wavelengths": 1.65, "electronic_permittivity": 2.72, "refractive_index_at_589_nm": 1.67, "refractive_index_at_589_nm_by_polarisation": {"across c": 1.66, "along c": 1.68}, "birefringence_at_long_wavelengths": 0.016, "birefringence_at_589_nm": 0.017, "abbe_number": 42, "onset_of_direct_absorption_at_1_per_μm_eV": 4.93, "onset_above_band_gap_eV": 0.21, "onset_of_direct_absorption_at_10_per_μm_eV": 6.42, "direct_absorption_at_589_nm_per_μm": 0, "efficiency_of_an_ideal_solar_cell_0.5_μm_thick_by_direct_absorption_percent": 0.0}, "ground_state": {"method": "r²SCAN+rVV10", "program": "dft", "energy_above_hull_meV_per_atom": 61, "magnetic_order": "none"}, "notes_on_the_results": {"notes": ["Every transition is moved up by 0.83 eV, which makes the least direct gap 4.78 eV, as in HSE06. The band gap in HSE06 is 4.72 eV, and without phonons nothing is absorbed between the two.", "The transition across r²SCAN+rVV10's least direct gap, at Γ, is forbidden or nearly so: its Kane energy 2|p|²/m is under 0.01 eV. The first transition at that point whose mean Kane energy is 1 eV or more lies 0.12 eV higher.", "Up to 12 eV, the mean ε₂, smoothed by 0.1 eV, has peaks of 1.2 at 6.9 eV, 1.6 at 7.7 eV, 4.8 at 9.4 eV and 3.5 at 11.5 eV."]}, "run_times": {"this_property": ["HSE06 single point with band energies (18 atoms, 16 k-points, bands at 2 k-points): 30 s on 16 vCPUs (Intel Xeon).", "r²SCAN+rVV10 single point with independent-particle optics (18 atoms, 32 k-points, 172 bands, k·p interpolation between the k-points): 2.1 min on 4 vCPUs (Intel Xeon).", "r²SCAN+rVV10 single point with independent-particle optics (18 atoms, 32 k-points, 1 k-point for the optics, 44 empty bands): 57 s on 4 vCPUs (Intel Xeon).", "Together these used 20 vCPU-minutes."]}}